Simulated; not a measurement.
{"title": "GaCH₃(g) → GaCH₃*, on H-covered InP(001)-2×2", "sort": "adsorption of a growth species", "process": "epitaxy on InP from the vapour, or its doping, pretreatment or contamination", "equation": "GaCH₃(g) → GaCH₃*", "surface": "H-covered InP(001)-2×2: rows of P dimers. One atom of each dimer bears H. In the equation, * marks a group on the surface.", "molecules": ["monomethylgallium"], "series": [{"series": "adsorption of a growth species, as the reaction changes (crystal: InP; face: (001)-2×2; cover: H)", "what_changes": "the reaction", "here": "GaCH₃(g) → GaCH₃*"}, {"series": "adsorption of a growth species, as the crystal changes (reaction: GaCH₃(g) → GaCH₃*; face: (001)-2×2; cover: H)", "what_changes": "the crystal", "here": "InP"}], "method": {"slab": "The slab has 7 atomic layers, and was built at the bulk's r²SCAN+rVV10 lattice constants. Its lowest two layers are held, as is the underside's ending of H on three dangling bonds in four. The top's reconstruction and cover were chosen, and weren't tested against others. For this record DFT relaxed all but the 28 held atoms of the slab's 72 (In₂₄P₃₂H₁₆), in a periodic cell of 11.77 by 11.77 Å at 90° (1.39 nm²) that is 27.5 Å high.", "dft": "Plane-wave PAW DFT in our DFT code, with a cutoff of 510 eV (around which the plane waves fade out), a 2×2 mesh of k-points shifted from Γ by 0.5 and 0.5 of a step, Gaussian smearing of 0.02 eV and a dipole correction. Each gas is one molecule in a box, at the same cutoff. Structures were converged on r²SCAN+rVV10's own forces, to 0.03 eV/Å unless a doubt says otherwise, by our optimiser, in which a learned potential only chooses the next point. Each energy is then a single point with a search for lower electronic states, magnetic ones included. The values in HSE06-D3(BJ), rev-vdW-DF2, RPBE and ωB97M-V are such single points on r²SCAN+rVV10's structures, and not those methods' own minima or saddles. RPBE has no dispersion term, so can put a state that dispersion binds, as it does a large adsorbed molecule, far too high.", "search": "Where a state's sites or forms were searched, that was done with the potential PET-MAD (PET-MAD-S 1.6, learned from r²SCAN without spin), with D3(BJ) added. DFT relaxed the lowest few, and its lowest is given, passing over any that were seen to have split or swapped atoms. A lower form may exist. Further starts, with the atom inside an opened dimer, were built by rule. The potential also began with the molecule inside the surface's bonds, and from the forms that like molecules took on like faces."}, "known_errors": ["This sort of step hasn't been checked against measurements. Where 17 of our saddles' energies from the gas were set against experiments, mostly for small molecules on silicon and metals, r²SCAN+rVV10 was off by 0.38 eV on average (70% of their mean size), and too low in 16. On the same structures the error was 0.30 eV (55%) in rev-vdW-DF2, 0.28 eV (51%) in RPBE.", "On our structures, mostly of non-metals, VASP's single points repeated 133 of r²SCAN+rVV10's barriers to 0.008 eV on average (1% of their mean size), and 159 reaction energies to 0.012 eV (1%). A finer k-mesh moved such values by under 0.01 eV on average (under 1%), and by 0.17 eV at most.", "Energies are electronic ones, extrapolated to no smearing, with no zero-point, thermal or entropy terms and no spin–orbit coupling. They hold for this slab and coverage, and the slab's size wasn't varied for this case."], "doubts": ["Some of these results are doubtful; see the notes after them."], "values": [{"quantity": "adsorption energy", "definition": "The energy with the molecule in the lowest place that was found, less that of the surface and the molecule apart, so it's negative where it binds. No path from the gas was calculated. Forms in which its metal takes a lattice atom's site, or its ligand passes to the surface, can lie lower, and were passed over. Forms in which it takes a covering atom from the surface, which can lie lower, were passed over.", "eV": {"r²SCAN+rVV10": -2.65, "HSE06-D3(BJ)": -2.67, "rev-vdW-DF2": -2.19, "RPBE": -1.83, "ωB97M-V": -2.44}, "agreement": "The slab's 4 methods with dispersion agree on the sign, and span 0.48 eV, or 18% of r²SCAN+rVV10's value. RPBE, without dispersion, has the same sign as r²SCAN+rVV10."}], "states": {"about": "All of these are r²SCAN+rVV10's, unless a key names another method. An atom's number is its place in the cell, and a bonded neighbour is any atom within about 1.3 times the sum of the covalent radii, which at a saddle can be a mere contact. Bader's charges are left out where their basins were doubtful, and on a slab with covalent bonds between like atoms, where their signs can mislead. Löwdin's are on another scale, and are too positive by the electrons that their orbitals miss, as their mean shows. A slab's gap and edges are those of the whole thin slab at its k-points, surface states and underside included, so they aren't the material's own. Those points omit Γ, so they can overstate even the slab's gap, and serve only to compare states. Where a molecule has no bound empty level, its LUMO is a state of its box. The dipole is the whole cell's, and is positive where its positive end is on top.", "each": [{"state": "the surface", "formula": "In₂₄P₃₂H₁₆", "forms_relaxed_by_dft": 1, "loewdin_charges_e": {"mean of all atoms": 0.03}, "gap_eV": {"r²SCAN+rVV10": 1.47, "HSE06-D3(BJ)": 1.91}, "band_edges_from_the_vacuum_eV": {"r²SCAN+rVV10": {"highest_filled": -5.06, "lowest_empty": -3.58}, "HSE06-D3(BJ)": {"highest_filled": -5.31, "lowest_empty": -3.4}}, "dipole_e_Å": -0.2}, {"state": "GaCH₃ in the gas", "formula": "GaCH₃", "bonded_neighbours_Å": {"Ga1": "C2 2.02", "C2": "H5 1.10, H3 1.10, H4 1.10, Ga1 2.02"}, "loewdin_charges_e": {"Ga1": 0.39, "C2": -0.82, "mean of all atoms": 0.03}, "homo_lumo_gap_eV": {"r²SCAN+rVV10": 3.1, "HSE06-D3(BJ)": 3.63}}, {"state": "GaCH₃ on the surface", "formula": "GaIn₂₄P₃₂CH₁₉", "forms_relaxed_by_dft": 12, "bonded_neighbours_Å": {"Ga73": "C74 1.95, P5 2.29, P4 2.34", "C74": "H77 1.09, H76 1.09, H75 1.09, Ga73 1.95"}, "loewdin_charges_e": {"Ga73": 0.54, "C74": -0.76, "mean of all atoms": 0.03}, "gap_eV": {"r²SCAN+rVV10": 1.62, "HSE06-D3(BJ)": 2.09}, "band_edges_from_the_vacuum_eV": {"r²SCAN+rVV10": {"highest_filled": -4.92, "lowest_empty": -3.3}, "HSE06-D3(BJ)": {"highest_filled": -5.21, "lowest_empty": -3.12}}, "dipole_e_Å": -0.06, "positions_Å": "P4 7.19 4.67 15.60; P5 4.34 7.53 15.95; Ga73 5.83 6.08 16.89; C74 6.09 5.96 18.82; H75 6.56 6.88 19.17; H76 5.12 5.87 19.32; H77 6.72 5.11 19.10"}]}, "notes_on_the_results": {"doubts": ["With the molecule on it, the slab's own P4–P5 parted, so the adsorption energy includes that opening."]}, "run_times": ["relaxations with the learned potential PET-MAD and D3(BJ), 2 runs (77 atoms): 66 to 181 s each on 8 vCPUs (Intel Xeon).", "r²SCAN+rVV10 relaxation in our DFT code, with the learned potential PET-MAD choosing the steps, 13 runs (72 to 77 atoms): 57 to 477 s each on 16 vCPUs (AMD EPYC, Intel Xeon).", "r²SCAN+rVV10 single point in our DFT code, with a search for lower electronic states, 13 runs (72 to 77 atoms): 86 to 859 s each on 16 vCPUs (AMD EPYC, Intel Xeon).", "rev-vdW-DF2 single point in our DFT code, with a search for lower electronic states, 2 runs (72 to 77 atoms): 113 to 324 s each on 16 vCPUs (Intel Xeon).", "RPBE single point in our DFT code, with a search for lower electronic states, 2 runs (72 to 77 atoms): 53 to 367 s each on 16 vCPUs (AMD EPYC, Intel Xeon).", "HSE06-D3(BJ) single point in our DFT code, with a search for lower electronic states (72 atoms): 1,430 s on 16 vCPUs (Intel Xeon).", "ωB97M-V single point in our DFT code, with a search for lower electronic states (72 atoms): 1,465 s on 16 vCPUs (AMD EPYC).", "r²SCAN+rVV10 relaxation of a molecule in our DFT code, with the learned potential PET-MAD choosing the steps (5 atoms): 16 s on 8 vCPUs (AMD EPYC).", "r²SCAN+rVV10 single point of a molecule in our DFT code, with a search for lower electronic states (5 atoms): 24 s on 8 vCPUs (AMD EPYC).", "rev-vdW-DF2 single point of a molecule in our DFT code, with a search for lower electronic states (5 atoms): 12 s on 8 vCPUs (AMD EPYC).", "RPBE single point of a molecule in our DFT code, with a search for lower electronic states (5 atoms): 10 s on 8 vCPUs (AMD EPYC).", "HSE06-D3(BJ) single point of a molecule in our DFT code, with a search for lower electronic states (5 atoms): 21 s on 8 vCPUs (AMD EPYC).", "ωB97M-V single point of a molecule in our DFT code, with a search for lower electronic states (5 atoms): 65 s on 8 vCPUs (AMD EPYC).", "HSE06-D3(BJ) single point in our DFT code, with a search for lower electronic states (77 atoms): 22 s on one H100.", "ωB97M-V single point in our DFT code, with a search for lower electronic states (77 atoms): 64 s on one H100."]}